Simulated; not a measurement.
{"formula": "Ba3Au3Zn8", "space_group": "Immm", "property": "relaxed structure and formation energy", "method": {"name": "r²SCAN", "program": "dft", "known_error": "On alloys and other crystals with few anions or none in our tests, it missed measured formation enthalpies by 0.05 eV per atom and volumes by 1.5% on average. Its competing phases and elements may have used any of our builds. Put on one zero, their energies agreed within 0.13 meV per atom in nine of ten, but about one magnetic run in fifty ended in another state."}, "notes": ["The values with spin–orbit coupling rest on a further run, with no atom moved. All the others leave it out.", "The hull is built from a list of measured and predicted phases of these elements, in the same method. Most of those were relaxed by a learned potential and then loosely by DFT, which in a few left the potential's cell as it was.", "In our tests the cohesive energies of 22 transition metals missed by 0.4 eV per atom on average, and a compound carries its elements' errors in proportion.", "The states at the Fermi level are averaged over about 0.1 eV.", "A label such as Ba1 counts that element's sites, in the structure's order.", "The formation energy is relative to bcc Ba, fcc Au and hcp Zn.", "Our list of phases has no other structure of this formula, so none was compared."], "caution": "Some of these results are doubtful; see the notes after them.", "structure": {"cell": {"a": 4.47, "b": 11.552, "c": 12.749}, "sites": [["Ba", "2a", 0, 0, 0], ["Ba", "4i", 0, 0, 0.3201], ["Au", "2d", 0.5, 0, 0.5], ["Au", "4h", 0, 0.275, 0.5], ["Zn", "8l", 0, 0.2834, 0.102], ["Zn", "8l", 0, 0.2977, 0.2992]], "relaxed_in": "r²SCAN", "before_relaxation": {"source": "a guess, made by putting other elements into a known structure and scaling its cell", "space_group": "Immm", "cell": {"a": 4.598, "b": 9.892, "c": 14.094}, "sites": [["Ba", "2a", 0, 0, 0], ["Ba", "4i", 0, 0, 0.309], ["Au", "2d", 0.5, 0, 0.5], ["Au", "4h", 0, 0.2153, 0.5], ["Zn", "8l", 0, 0.2757, 0.1338], ["Zn", "8l", 0, 0.3625, 0.3259]]}}, "values": {"formation_energy_eV_per_atom": -0.369, "energy_above_hull_meV_per_atom": 77, "cohesive_energy_eV_per_atom": 2.38, "band_gap_eV": 0.0, "states_at_fermi_level_per_eV_per_atom": 0.44, "unenhanced_sommerfeld_coefficient_mJ_per_K2_per_mol_of_atoms": 1.03, "density_g_per_cm3": 7.7, "volume_Å3_per_atom": 23.51, "magnetic_order": "none", "formation_energy_with_spin_orbit_eV_per_atom": -0.375, "band_gap_with_spin_orbit_eV": 0.0, "states_at_fermi_level_with_spin_orbit_per_eV_per_atom": 0.44, "dimensions_of_bonding": 3, "is_polar": false, "nearest_neighbours_Å": {"Zn–Zn": 2.52, "Au–Zn": 2.57, "Ba–Au": 3.2}, "neighbours": {"Ba1": "4 Au at 3.43 Å, 12 Zn (4 at 3.52 and 8 at 4.12 Å) and 2 Ba at 4.08 Å", "Ba2": "2 Au at 3.20 Å, 10 Zn (2 at 3.45, 4 at 3.50 and 4 at 3.57 Å) and 1 Ba at 4.08 Å [2 more Au at 3.92 Å]", "Au1": "4 Zn at 2.82 Å and 4 Ba at 3.20 Å", "Au2": "6 Zn (2 at 2.57 and 4 at 2.67 Å) and 2 Ba at 3.43 Å", "Zn1": "4 Zn (1 at 2.52, 1 at 2.60 and 2 at 2.73 Å), 3 Au (2 at 2.67 and 1 at 2.82 Å) and 3 Ba (2 at 3.50 and 1 at 3.52 Å)", "Zn2": "5 Zn (1 at 2.52, 2 at 2.73 and 2 at 2.79 Å), 1 Au at 2.57 Å and 5 Ba (1 at 3.45, 2 at 3.57 and 2 at 4.12 Å)"}, "shortest_distances_of_other_pairs_Å": {"Au–Au": 3.88}, "lowest_mixture_of_other_formulas": [{"formula": "Ba3Au4Zn2", "space_group": "C2/m", "share_of_atoms": 0.482, "formation_energy_eV_per_atom": -0.676, "structure_is_from": "Alexandria"}, {"formula": "BaZn13", "space_group": "Fm-3c", "share_of_atoms": 0.344, "formation_energy_eV_per_atom": -0.216, "structure_is_from": "the Materials Project"}, {"formula": "BaZn5", "space_group": "Cmcm", "share_of_atoms": 0.174, "formation_energy_eV_per_atom": -0.26, "structure_is_from": "the Materials Project"}], "energy_above_that_mixture_meV_per_atom": 77}, "notes_on_the_results": {"notes": ["DFT reaches this structure both by itself and after a learned potential has taken the relaxation's first steps. No distortion of lower symmetry was looked for, except any that an order of spins or orbitals brings, so the crystal may be unstable against one.", "The crystal's relaxation moved far from the starting structure.", "No lower state came from starting with parallel spins."]}, "run_times": {"relaxation_and_ground_state": ["The learned potential PET-MAD, first guess at the structure, which DFT may not use (14 atoms): 13 s on 4 vCPUs (Intel Xeon).", "r²SCAN single point, 5 runs (14 atoms): from 19 s (96 k-points, light settings) to 49 s (45 k-points, spin-polarised) on 4 vCPUs (AMD EPYC), summing to 2.8 min.", "r²SCAN single point (14 atoms, 288 k-points): 12 s on 16 vCPUs (AMD EPYC).", "r²SCAN relaxation, 4 runs (14 atoms): from 6 s (48 k-points, 4 steps) to 25 s (48 k-points, 10 steps) on 16 vCPUs, summing to 74 s.", "r²SCAN single point with band energies (14 atoms, 135 k-points, bands at 114 k-points): 16 s on 16 vCPUs (AMD EPYC).", "r²SCAN single point with density of states (14 atoms, 81 k-points, 648-point k-mesh for the density of states): 23 s on 16 vCPUs (AMD EPYC).", "r²SCAN+SOC single point with density of states (14 atoms, 81 k-points, 648-point k-mesh for the density of states): 52 s on 16 vCPUs (AMD EPYC).", "Together these used 59 vCPU-minutes."]}}